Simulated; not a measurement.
{"title": "HCl breaking the Si–Si back bond of (*Si)₃Si(CH₃), on Si(111), with one H on each top Si atom", "sort": "cleavage of a back bond", "process": "chemical etching, by neutral molecules or atoms in a vacuum, with no ions, light or solvent", "equation": "(*Si)₃Si(CH₃) + HCl(g) → (*Si)₂SiCl(CH₃) + *SiH", "notation": "A star marks an atom that is bound to the rest of the solid, a dot a dangling bond, and (g) one molecule or atom in the gas.", "surface": "Si(111), with one H on each top Si atom. On the reacting Si atom, CH₃ took the place of H.", "molecules": ["HCl, hydrogen chloride"], "series": [{"series": "A molecule breaks one of a surface atom's bonds (the proton's relay: none; the surface: Si(111), with one H on each top Si atom; the site: 1; the bond: to *Si (a back bond); the atom's end groups: (CH₃); the atom's bonds to the solid: 3)", "what_changes": "the etchant", "here": "HCl"}, {"series": "A molecule breaks one of a surface atom's bonds (the etchant: HCl; the proton's relay: none; the surface: Si(111), with one H on each top Si atom; the site: 1; the bond: to *Si (a back bond); the atom's bonds to the solid: 3)", "what_changes": "the atom's end groups", "here": "(CH₃)"}, {"series": "A molecule breaks one of a surface atom's bonds (the etchant: HCl; the proton's relay: none; the atom's end groups: (CH₃); the atom's bonds to the solid: 3; the kind of bond: one to the solid)", "what_changes": "the surface and its site", "here": "Si(111), with one H on each top Si atom; site 1; (*Si)₃Si(CH₃); bond to *Si (a back bond)"}], "method": {"slab": "The slab was cut from the bulk crystal, with 3 bilayers and an H-capped back. The lowest bilayer and its H are held. For this record DFT relaxed all but the 27 held atoms of the slab's 75 (Si₅₄CH₂₀), in a periodic cell of 11.53 by 11.53 Å at 120° (1.15 nm²) that is 25 Å high. The cell's sides and the held atoms' places were set beforehand, with our DFT code, another plane-wave PAW code.", "dft": "Plane-wave PAW DFT in VASP 6.6.1, with a cutoff of 500 eV, a 2×2 mesh of k-points shifted from Γ by 0.5 and 0.5 of a step, Gaussian smearing of 0.01 eV and a dipole correction. Each gas is one molecule in a box, at the same cutoff. The PAW datasets are VASP's C_GW_new, Cl_h, H_GW and Si, whose projectors are applied in real space on slabs. Structures were converged on r²SCAN+rVV10's own forces, to 0.03 eV/Å unless a doubt says otherwise, by our optimiser, in which a learned potential only chooses the next point. Each energy is then a single point from a fresh start, with its total moment held at a whole number. Where a closed shell on a slab had orbitals that polarise easily, or a narrow gap, a start with opposed moments was tried too, and a triplet if that won, if the gap was narrow or, in r²SCAN+rVV10, if one atom had filled and empty levels close together. A molecule with a small gap was tried at other total moments. Other methods began from r²SCAN+rVV10's moments, and on a slab kept an open shell's total. The lowest state is given, and that search can miss a lower one. The values in HSE06-D3(BJ), rev-vdW-DF2 and RPBE are such single points on r²SCAN+rVV10's structures, and not those methods' own minima or saddles. RPBE has no dispersion term, so can put a state that dispersion binds, as it does a large adsorbed molecule, far too high. Short launches in RPBE start each run, seed its spins, and print the charges of r²SCAN+rVV10's orbitals, which they then hold still. Their energies and forces, of which VASP can warn, aren't used. HSE06's exact exchange is on VASP's coarser grid (PRECFOCK = Fast), which by an estimate puts about 1% of such cases off by 0.02 to 0.05 eV, or over 10% of a small value.", "search": "Paths were searched with the potential PET-MAD (PET-MAD-S 1.6, learned from r²SCAN without spin), with D3(BJ) added. From 3 choices of reacting atoms it relaxed 101 poses with the bonds half made, tried to climb from 7 of them to saddles, and drove the bonds from 26 other starts, and found 2 paths, repeats included. 3 of the lowest paths were then tried in DFT. The record gives one that runs downhill from the gas if there is one, and otherwise the lowest, preferring those without side reactions. Each saddle has a negative curvature in DFT, and was followed down on both sides. A lower path, or another reaction altogether, may exist. Any barrier between the gas and the path's start wasn't searched for in DFT. Beside those counts, a second search from 26 new starts, with another learned potential, offered DFT two further paths. The path that is given came from it. The lowest product was also sought by a second search, from new starts.", "clusters": "A value “on a cluster” is the slab's in HSE06-D3(BJ), plus the named method's less HSE06-D3(BJ)'s on CH19ClSi7, which is cut from each structure around the reacting atoms, with H on its 13 cut bonds. A gas is its own cluster. Those runs are PySCF's, all-electron and scalar-relativistic (X2C), with density fitting and no counterpoise correction. The functionals are in x2c-TZVPPall with added diffuse functions, and the VV10 and rVV10 terms are evaluated on densities that were converged without them. CCSD(T) is on restricted Hartree–Fock orbitals in x2c-TZVPPall, with a frozen core, and without the empty natural orbitals that MP2 and HSE06 hardly fill. MP2 adds those orbitals and the step to x2c-QZVPPall with diffuse functions, without extrapolating. Whatever the cluster leaves out, such as most of a molecule's binding by dispersion, stays the hybrid's. As a test of the cut, the change from r²SCAN+rVV10 to HSE06-D3(BJ) in the barrier differs by 0.01 eV between cluster and slab, or 1% of that value. In six steps of deposition, ωB97M-V's values on a cluster lay a mean 0.07 eV (6%) from its values on the whole slab in our DFT code, mostly binding more, and 0.19 eV (25%) for one adsorption.", "zero_point_terms": "They are harmonic, from the vibrations of 15 atoms at and around the reacting bonds, with all the others held. DFT's are from central differences of 0.03 Å, which soften the turning of an X–H, so that a free H₂'s or HF's reads up to about 200i cm⁻¹. "}, "known_errors": ["Where 17 saddles from the same search were set against experiments, mostly for small molecules on silicon and metals, r²SCAN+rVV10's energy from the gas was off by 0.38 eV on average (70% of their mean size), and too low in 16. Against seven measured activation energies of eliminations from silanes, halodisilanes and germanes in the gas, r²SCAN+rVV10 with zero-point terms was off by 0.18 eV on average (8%), and missed our mark on the changes between like reactions (0.28 eV off, or about 100% of their mean size). On those molecules ωB97M-V (7%) and CCSD(T) (5%) met our marks. The highest step of one atom's removal didn't predict the measured activation energies of eight whole etches of Si and SiO₂, and missed our mark. Three of those, all by halogens or their atoms, had a stage for which no path to a stable product was found, and the other five were off by 0.8 eV on average (about 80%). These checks, and any counts of repeated searches, are from calculations in our DFT code, another code. The quickest 26 of 28 steps that were searched afresh in both codes had the same sort of outcome, though in one a search found only a part of the path. Their r²SCAN+rVV10 barriers and other energies differed by a mean 0.018 eV (under 2%), and by at most 0.05 eV but for two reaction energies (0.13 and 0.28 eV), whose searches probably found different products. The other 2 weren't compared.", "In a random 44 steps with a whole barrier, a harder search from another seed moved that by a mean 0.04 eV (3%), and lowered no highest saddle by over 0.05 eV, but in two it found only a barrier 0.3 or 0.5 eV (5 or 48%) higher. Of eight with a partial or stray path, it lowered one by 1.05 eV (75% of those barriers' mean). Of 11 with no barrier, it gave a saddle in one. ", "Energies are electronic ones, extrapolated to no smearing, with no zero-point, thermal or entropy terms and no spin–orbit coupling. They hold for this slab and coverage, and the slab's size wasn't varied for this case."], "doubts": ["Some of these results are doubtful; see the notes after them."], "reacting_bonds": {"mechanism_searched": "The reacting Si atom gains Cl, and the Si atom from which it parts gains H.", "site_and_mechanism": "directly", "bonds_to_form": ["Si46–Cl76", "Si45–H77"], "bonds_to_break": ["Cl76–H77", "Si46–Si45"]}, "outcome": "One saddle was found on the path.", "values": [{"quantity": "barrier", "definition": "The energy of the saddle less that of the path's start.", "eV": {"r²SCAN+rVV10": 1.81, "CCSD(T) on a cluster": 2.11, "HSE06-D3(BJ)": 1.95, "rev-vdW-DF2": 1.68, "RPBE": 2.14, "ωB97M-V on a cluster": 1.99}, "agreement": "The slab's 3 methods with dispersion span 0.27 eV, or 15% of r²SCAN+rVV10's value.", "zero_point_term_to_add_eV": {"r²SCAN+rVV10": -0.04}}, {"quantity": "saddle's energy from the gas", "definition": "The energy of the saddle less that of the reactants apart. It's negative where the saddle lies below the gas's level.", "eV": {"r²SCAN+rVV10": 1.66, "CCSD(T) on a cluster": 1.96, "HSE06-D3(BJ)": 1.76, "rev-vdW-DF2": 1.52, "RPBE": 2.17, "ωB97M-V on a cluster": 1.84}, "agreement": "The slab's 3 methods with dispersion agree on the sign, and span 0.24 eV, or 14% of r²SCAN+rVV10's value. RPBE, without dispersion, has the same sign as r²SCAN+rVV10.", "zero_point_term_to_add_eV": {"r²SCAN+rVV10": -0.02}}, {"quantity": "reverse barrier", "definition": "The energy of the saddle less that of the path's end.", "eV": {"r²SCAN+rVV10": 1.43, "CCSD(T) on a cluster": 1.68, "HSE06-D3(BJ)": 1.49, "rev-vdW-DF2": 1.28, "RPBE": 1.3, "ωB97M-V on a cluster": 1.71}, "agreement": "The slab's 3 methods with dispersion span 0.21 eV, or 15% of r²SCAN+rVV10's value.", "zero_point_term_to_add_eV": {"r²SCAN+rVV10": -0.1}}, {"quantity": "largest rise", "definition": "Each method's own largest rise from one state to a later one, between the reactants and the products, among the states that it calculated. In r²SCAN+rVV10 it's from the path's start to the saddle.", "eV": {"r²SCAN+rVV10": 1.81, "CCSD(T) on a cluster": 2.11, "HSE06-D3(BJ)": 1.95, "rev-vdW-DF2": 1.68, "RPBE": 2.17, "ωB97M-V on a cluster": 1.99}, "agreement": "The slab's 3 methods with dispersion span 0.27 eV, or 15% of r²SCAN+rVV10's value.", "zero_point_term_to_add_eV": {"r²SCAN+rVV10": -0.04}}, {"quantity": "adsorption energy", "definition": "The energy of the path's start less that of the reactants apart. It's negative where the gas binds, before it reacts. Only places near the reacting sites were searched.", "eV": {"r²SCAN+rVV10": -0.14, "CCSD(T) on a cluster": -0.15, "HSE06-D3(BJ)": -0.19, "rev-vdW-DF2": -0.16, "RPBE": 0.03, "ωB97M-V on a cluster": -0.15}, "agreement": "The slab's 3 methods with dispersion agree on the sign, and span 0.05 eV, or 36% of r²SCAN+rVV10's value.", "zero_point_term_to_add_eV": {"r²SCAN+rVV10": 0.02}}, {"quantity": "reaction energy", "definition": "The energy of the path's end less that of the reactants apart. It's negative where the step releases energy. The product is the minimum in which this path ends, and may not be the lowest.", "eV": {"r²SCAN+rVV10": 0.24, "CCSD(T) on a cluster": 0.28, "HSE06-D3(BJ)": 0.27, "rev-vdW-DF2": 0.24, "RPBE": 0.88, "ωB97M-V on a cluster": 0.13}, "agreement": "The slab's 3 methods with dispersion agree on the sign, and span 0.03 eV, or 13% of r²SCAN+rVV10's value. RPBE, without dispersion, has the same sign as r²SCAN+rVV10.", "zero_point_term_to_add_eV": {"r²SCAN+rVV10": 0.08}}], "rate_constants": {"about": "log₁₀ of rates in s⁻¹ over one saddle at one site, by harmonic transition-state theory. Each takes its method's energies, and r²SCAN+rVV10's quantum vibrations of the atoms that the zero-point terms cover, with those under 50 cm⁻¹ raised to that. The spread is that of the methods with dispersion. It isn't the whole error, since tunnelling, other paths, anharmonic motion and the other atoms' entropy are left out. None is given where a barrier is too low for the theory, or from a molecule that the method binds by under 3kT. They haven't been checked against measurements, and aren't rates of growth or etching.", "tables": [{"of": "From the gas over the saddle. It's for a free site and an ideal gas at 1 Torr, and holds while adsorbed molecules mostly desorb again. None is given where they would mostly fill the site.", "rates": [{"celsius": 25, "log10_per_second": {"r²SCAN+rVV10": -24.9, "CCSD(T) on a cluster": -30.0, "HSE06-D3(BJ)": -26.6, "rev-vdW-DF2": -22.5, "RPBE": -33.6, "ωB97M-V on a cluster": -28.0}, "spread_in_decades": 7.5}, {"celsius": 250, "log10_per_second": {"r²SCAN+rVV10": -12.9, "CCSD(T) on a cluster": -15.8, "HSE06-D3(BJ)": -13.9, "rev-vdW-DF2": -11.6, "RPBE": -17.9, "ωB97M-V on a cluster": -14.7}, "spread_in_decades": 4.2}, {"celsius": 600, "log10_per_second": {"r²SCAN+rVV10": -6.4, "CCSD(T) on a cluster": -8.2, "HSE06-D3(BJ)": -7.0, "rev-vdW-DF2": -5.6, "RPBE": -9.4, "ωB97M-V on a cluster": -7.5}, "spread_in_decades": 2.6}]}, {"of": "From the path's start over the saddle. The molecule can desorb instead, so this doesn't rank gases by how readily they react.", "rates": [{"celsius": 25, "log10_per_second": {"r²SCAN+rVV10": -18.2, "CCSD(T) on a cluster": -23.3, "HSE06-D3(BJ)": -20.6, "rev-vdW-DF2": -16.1, "RPBE": null, "ωB97M-V on a cluster": -21.3}, "spread_in_decades": 7.2}, {"celsius": 250, "log10_per_second": {"r²SCAN+rVV10": null, "CCSD(T) on a cluster": null, "HSE06-D3(BJ)": -6.8, "rev-vdW-DF2": -4.3, "RPBE": null, "ωB97M-V on a cluster": null}}]}, {"of": "Backwards from the path's end over the saddle.", "rates": [{"celsius": 25, "log10_per_second": {"r²SCAN+rVV10": -9.2, "CCSD(T) on a cluster": -13.5, "HSE06-D3(BJ)": -10.2, "rev-vdW-DF2": -6.8, "RPBE": -7.1, "ωB97M-V on a cluster": -14.0}, "spread_in_decades": 7.2}, {"celsius": 250, "log10_per_second": {"r²SCAN+rVV10": 0.7, "CCSD(T) on a cluster": -1.8, "HSE06-D3(BJ)": 0.1, "rev-vdW-DF2": 2.1, "RPBE": 1.9, "ωB97M-V on a cluster": -2.0}, "spread_in_decades": 4.1}, {"celsius": 600, "log10_per_second": {"r²SCAN+rVV10": 6.0, "CCSD(T) on a cluster": 4.5, "HSE06-D3(BJ)": 5.7, "rev-vdW-DF2": 6.8, "RPBE": 6.8, "ωB97M-V on a cluster": 4.4}, "spread_in_decades": 2.4}]}]}, "notes": ["A separate search over sites and conformers found no product of this equation alone that lies more than 0.05 eV below this path's."], "states": {"about": "All of these are r²SCAN+rVV10's, unless a key names another method. An atom's number is its place in the cell, and a bonded neighbour is any atom within about 1.3 times the sum of the covalent radii, which at a saddle can be a mere contact. Energies count from the surface before the step, with any arriving gas far away. An imaginary wavenumber is from DFT's curvature along a direction that the optimiser's model gave, so its size is roughly a lower limit. Stiff vibrations are the harmonic ones above 1300 cm⁻¹, of the atoms around the reacting bonds alone. A slab's gap and edges are those of the whole thin slab at its k-points, surface states and underside included, so they aren't the material's own. Those points omit Γ, so they can overstate even the slab's gap, and serve only to compare states. Where a molecule has no bound empty level, its LUMO is a state of its box. The dipole is the whole cell's, and is positive where its positive end is on top. Bader's charges are left out where their basins were doubtful, and on a slab with covalent bonds between like atoms, where their signs can mislead. Hirshfeld's are on another scale, and are usually several times smaller. ", "in_order": [{"state": "the surface before the step", "is": "a minimum", "lengths_Å": {"Si46–Si45": 2.35}, "stiff_vibrations_per_cm": [1434, 1436, 2136, 2139, 3013, 3099, 3101], "bonded_neighbours_Å": {"Si45": "Si54 2.35, Si46 2.35, Si48 2.35, Si30 2.35", "Si46": "C72 1.89, Si43 2.35, Si45 2.35, Si37 2.35"}, "hirshfeld_charges_e": {"Si45": 0.0, "Si46": 0.11}, "gap_eV": {"r²SCAN+rVV10": 1.43, "HSE06-D3(BJ)": 1.85}, "band_edges_from_the_vacuum_eV": {"r²SCAN+rVV10": {"highest_filled": -4.89, "lowest_empty": -3.47}, "HSE06-D3(BJ)": {"highest_filled": -5.12, "lowest_empty": -3.27}}, "dipole_e_Å": 0.1}, {"state": "the arriving gas", "is": "a molecule of HCl", "lengths_Å": {"Cl76–H77": 1.28}, "stiff_vibrations_per_cm": [2979], "bonded_neighbours_Å": {"Cl76": "H77 1.28", "H77": "Cl76 1.28"}, "hirshfeld_charges_e": {"Cl76": -0.11, "H77": 0.11}, "homo_lumo_gap_eV": {"r²SCAN+rVV10": 7.79, "HSE06-D3(BJ)": 8.3}}, {"state": "the path's start", "is": "a minimum", "energy_eV": -0.14, "lengths_Å": {"Si46–Cl76": 5.69, "Si45–H77": 4.68, "Cl76–H77": 1.29, "Si46–Si45": 2.35}, "stiff_vibrations_per_cm": [1432, 1436, 2086, 2142, 2825, 3009, 3094, 3101], "bonded_neighbours_Å": {"Si45": "Si48 2.35, Si54 2.35, Si46 2.35, Si30 2.35", "Si46": "C72 1.88, Si37 2.35, Si45 2.35, Si43 2.35", "Cl76": "H77 1.29", "H77": "Cl76 1.29"}, "hirshfeld_charges_e": {"Si45": 0.0, "Si46": 0.11, "Cl76": -0.09, "H77": 0.08}, "gap_eV": {"r²SCAN+rVV10": 1.43, "HSE06-D3(BJ)": 1.85}, "dipole_e_Å": -0.1}, {"state": "the saddle", "is": "a saddle", "energy_eV": 1.66, "lengths_Å": {"Si46–Cl76": 3.05, "Si45–H77": 1.7, "Cl76–H77": 2.01, "Si46–Si45": 2.75}, "angles_deg": {"H77–Cl76–Si46": 31, "Si45–Si46–Cl76": 74, "Cl76–H77–Si45": 141, "Si46–Si45–H77": 36}, "imaginary_wavenumber_per_cm": 395, "stiff_vibrations_per_cm": [1410, 1414, 1437, 2159, 2213, 3030, 3120, 3133], "bonded_neighbours_Å": {"Si45": "H77 1.70, Si54 2.34, Si48 2.36, Si30 2.40, Si46 2.75", "Si46": "H77 1.69, C72 1.88, Si43 2.35, Si37 2.36, Si45 2.75", "Cl76": "none", "H77": "Si46 1.69, Si45 1.70"}, "hirshfeld_charges_e": {"Si45": 0.08, "Si46": 0.18, "Cl76": -0.22, "H77": -0.03}, "gap_eV": {"r²SCAN+rVV10": 1.45, "HSE06-D3(BJ)": 1.87}, "dipole_e_Å": -0.32}, {"state": "the path's end", "is": "a minimum", "energy_eV": 0.24, "lengths_Å": {"Si46–Cl76": 2.1, "Si45–H77": 1.49, "Cl76–H77": 2.71, "Si46–Si45": 3.51}, "stiff_vibrations_per_cm": [1429, 1435, 2142, 2168, 2170, 3019, 3096, 3155], "bonded_neighbours_Å": {"Si45": "H77 1.49, Si30 2.31, Si54 2.33, Si48 2.33", "Si46": "C72 1.89, Cl76 2.10, Si43 2.38, Si37 2.38", "Cl76": "Si46 2.10", "H77": "Si45 1.49"}, "hirshfeld_charges_e": {"Si45": 0.04, "Si46": 0.21, "Cl76": -0.07, "H77": -0.1}, "gap_eV": {"r²SCAN+rVV10": 1.49, "HSE06-D3(BJ)": 1.91}, "dipole_e_Å": 0.0}]}, "structures": {"about": "Positions in Å of the reacting groups and the atoms that hold them, with the vacuum along +z. The minima and saddles are r²SCAN+rVV10's. The slab is periodic in its plane, so two bonded atoms may be printed a cell apart.", "the path's start": "Si30 3.84 2.22 11.41; Si37 5.76 5.54 13.76; Si43 1.93 5.54 13.76; Si45 3.84 2.23 13.76; Si46 3.85 4.44 14.57; Si48 5.76 1.10 14.49; Si54 1.92 1.11 14.52; C72 3.84 4.43 16.45; Cl76 7.49 2.19 18.31; H77 6.89 1.73 17.27", "the saddle": "Si30 3.86 2.26 11.47; Si37 5.79 5.56 13.85; Si43 1.89 5.49 13.67; Si45 3.87 2.09 13.86; Si46 3.80 4.69 14.77; Si48 5.81 0.96 14.59; Si54 1.88 1.10 14.58; C72 3.30 5.02 16.55; Cl76 5.70 3.19 16.62; H77 4.44 3.15 15.06", "the path's end": "Si30 3.84 2.14 11.30; Si37 5.76 5.64 13.91; Si43 1.93 5.64 13.91; Si45 3.85 2.16 13.61; Si46 3.84 5.24 15.28; Si48 5.76 1.16 14.48; Si54 1.93 1.16 14.48; C72 3.84 6.41 16.76; Cl76 3.85 3.49 16.45; H77 3.85 3.64 13.74"}, "notes_on_the_results": {"doubts": ["Another proposed path, which might be lower, came to nothing in DFT. A fragment took another site first."]}, "run_times": ["relaxations with the learned potential PET-MAD and D3(BJ) (75 atoms): 59 s on 8 vCPUs (AMD EPYC).", "search for the step's paths with the learned potential PET-MAD and D3(BJ) (77 atoms): 2,969 s on 16 vCPUs (AMD EPYC).", "starts for a second search with the learned potential PET-MAD and D3(BJ) (77 atoms): 129 s on 8 vCPUs (Intel Xeon).", "searches for saddles and their ends with a learned potential, and not DFT (77 atoms): 67 s on one shared H100.", "single points on a second search's paths with the learned potential PET-MAD and D3(BJ) (77 atoms): 32 s on 4 vCPUs (Intel Xeon).", "search for the lowest product with the learned potential PET-MAD and D3(BJ) (77 atoms): 163 s on 16 vCPUs (AMD EPYC).", "first guesses at the step's saddles with the learned potential PET-MAD and D3(BJ) (77 atoms): 223 s on 16 vCPUs (AMD EPYC).", "relaxations with a learned potential, and not DFT (77 atoms): 56 s on one shared H100.", "checks of the proposed structures with the learned potential PET-MAD and D3(BJ) (77 atoms): 16 s on 8 vCPUs (Intel Xeon).", "single points of a molecule or a capped cluster in HSE06-D3(BJ), ωB97M-V, r²SCAN+rVV10, in a triple-zeta basis, in PySCF, 5 runs (2 to 28 atoms): 6 to 400 s each on 8 vCPUs (AMD EPYC, Intel Xeon).", "CCSD(T) of a molecule or a capped cluster in a triple-zeta basis, with MP2 in a quadruple-zeta one, in PySCF, 4 runs (26 to 28 atoms): 827 to 1,969 s each on 16 vCPUs (AMD EPYC, Intel Xeon).", "CCSD(T) of a molecule or a capped cluster in a triple-zeta basis, with MP2 in a quadruple-zeta one, in PySCF (2 atoms): 8 s on 8 vCPUs (AMD EPYC)."]}